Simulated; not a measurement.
{"formula": "CoSb2O3Cl2", "space_group": "P-1", "property": "magnetic ordering temperature, exchange couplings and magnons", "method": {"name": "r²SCAN+U+rVV10 (U = 2.3 eV on Co) fit to collinear orders' energies, with a classical Monte Carlo", "program": "The DFT code and UppASD 6.0.2", "known_error": "On oxides and fluorides with a U it was mostly too low, and came within a quarter of the measured ordering temperature for 7 of 9 in our first test but only 1 of 11 in a second, where it gave 0.1 to 2 times the measured one, and it was far too high for a ferromagnetic iodide."}, "notes": ["The couplings are from the energies of collinear orders, with the relaxed crystal held. 15 runs were made, in cells of up to 32 atoms. The k-meshes have 18 to 36 points.", "The Curie–Weiss temperature is much rougher than an ordering temperature, and can have the wrong sign where couplings compete.", "A coupling's neighbours are the number of such pairs that an atom of its first site has, on average.", "With the same couplings, quantum spins S would have mean-field and Curie–Weiss temperatures (S + 1)/S times as large as these classical ones.", "With a U the couplings and magnons may still be too strong. Classical spins order too low, which can hide that in the temperature.", "The values leave out spin–orbit coupling.", "The remaining notes are on the crystal's structure and ground state.", "In our tests on oxides, the gap in r²SCAN with a U missed measured ones by 0.5 eV on average, and was about as often too wide as too narrow.", "r²SCAN+U+rVV10 can choose the wrong magnetic order, or give one to a crystal that really has none."], "caution": "Some of these results are doubtful; see the notes after them.", "structure": {"cell": {"a": 5.261, "b": 7.364, "c": 7.969, "alpha": 90.9, "beta": 81.94, "gamma": 79.44}, "sites": [["Co", "2i", 0.0201, 0.4836, 0.2885], ["Sb", "2i", 0.3931, 0.7138, 0.9829], ["Sb", "2i", 0.4278, 0.7237, 0.5367], ["O", "2i", 0.2649, 0.4912, 0.4718], ["O", "2i", 0.2733, 0.6517, 0.7662], ["O", "2i", 0.2823, 0.4831, 0.081], ["Cl", "2i", 0.1556, 0.2035, 0.7629], ["Cl", "2i", 0.2564, 0.1371, 0.285]], "relaxed_in": "r²SCAN+U+rVV10 (U = 2.3 eV on Co)", "starting_structure": "a calculated one from the Open Quantum Materials Database"}, "values": {"neel_temperature_K": 5.3, "mean_field_temperature_K": 15, "curie_weiss_temperature_K": -15, "model_keeps_the_order": true, "magnon_bandwidth_meV": 2.7, "fastest_magnon_speed_km_per_s": 2.0, "mean_spins_with_what_they_induce_μB": {"Co": 3.0}, "chief_couplings": [{"pair": "Co–Co", "distance_Å": 3.35, "neighbours": 1, "spins": "opposed", "J_meV": -1.71}, {"pair": "Co–Co", "distance_Å": 5.97, "neighbours": 1, "spins": "opposed", "J_meV": -0.85}, {"pair": "Co–Co", "distance_Å": 6.38, "neighbours": 1, "spins": "opposed", "J_meV": -1.41}]}, "ground_state": {"method": "r²SCAN+U+rVV10", "program": "dft", "energy_above_hull_meV_per_atom": 0, "magnetic_order": "antiferromagnetic"}, "notes_on_the_results": {"notes": ["They are fitted to E = −Σ J e·e over pairs of unit vectors, so a positive J favours parallel spins. There are 6 couplings, out to 7.4 Å, which take in those of longer bonds. Of the couplings, 3 are too small to tell from none, and taken as none. The fit has no separate term for one bond within that reach, at 6.49 Å, so its coupling is either missing or taken in by others. The fit misses the energies by 0.22 meV per spin, where those energies span 4.3 meV per spin. So large a misfit could hide weak couplings that matter, so the results are rough.", "All of one atom's couplings add up to: Co +3.98 meV. In such a sum each counts as positive where it favours this order. In the model, parallel spins lie 4.0 meV per spin above this order, with the structure held.", "In the model this order is stable against every small turn, so no spiral, canting or other order lies lower.", "In one direction its order has next to no stiffness, since its layers or chains are hardly coupled or since couplings cancel, and a lone layer or chain of such spins never quite orders. So the Monte Carlo's figure is only an estimate: the temperature at which the order spreads across the finite sample that was simulated, or across one of its layers. Whether and where the real crystal orders would depend on its anisotropy and on quantum fluctuations, which are left out.", "The magnons are from linear spin-wave theory without anisotropy. The long waves' speed in the slowest direction couldn't be settled."]}, "run_times": {"this_property": ["r²SCAN+U+rVV10 single point, 15 runs (spin-polarised): from 7 s (32 atoms, 18 k-points) to 36 s (32 atoms, 20 k-points) on 16 vCPUs, summing to 5.5 min.", "UppASD, classical Heisenberg Monte Carlo temperature scan with the model's ground state and spin waves (4 spins and 6 couplings per cell, supercells of some thousands of spins): 39 s on 16 vCPUs (AMD EPYC).", "Together these used 99 vCPU-minutes."]}}